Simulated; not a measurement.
{"series": "H in the O vacancy → the vacancy + H on a nearby anion, in a cell of charge +1, at the vacancy that O189 leaves in a stack of amorphous HfO₂ on amorphous SiO₂, and in stacks of the same bonding, by the share of Zr among Hf and Zr", "what_changes": "the share of Zr among Hf and Zr", "about": "These values are gathered from the members' own records, and the series may have further members that aren't given here. A pair of members is compared in the methods that have both. The methods disagree on it if two put it in opposite orders, each by more than any stated margin, and it's otherwise too close to tell if one is within that margin. Signs are counted likewise. A percentage is null where the mean size is within the margin. Agreement between methods doesn't show that they're right.", "quantities": [{"quantity": "the barrier from the start, in eV", "methods_and_checks": ["Plane-wave PAW DFT, with waves that fade out about a cutoff of 510 eV and end at 561, the one k-point (¼, ¼, ¼) and 0.01 eV of Gaussian smearing. A learned potential proposed each route, and r²SCAN and HSE06 each relaxed its ends and its elastic band, unless a member's note says otherwise. The other hybrids are single points on HSE06's path, and the other functionals on r²SCAN's. Each member has its own lowest route, so the partner atoms can differ, as well as what the series changes. A route has a start and an end. Each is this route's own local minimum, with the reactants or the products side by side, and their lowest form can lie well under it. Against 10 measured activation energies of H₂'s reaction with dangling bonds and of the H's loss, with zero-point terms, HSE06 was 0.35 eV off on average (16% of their size). That missed our marks, but beat predicting no change between like cases. The others' mean misses were: HISS 0.36 eV (17%), r²SCAN 0.39 eV (18%). At the Si and Ge of a channel, its barriers counted from H₂ in the gas were on average 0.33 eV too low (21%), and its energies to free an H atom 0.48 eV too high (18%). Some of the measured barriers count from H₂ dissolved in the oxide, which could move that first error by 0.1 eV (6%) either way. Those are all in Si, SiGe, SiC or SiO₂, and no other material's, passivant's or step's energy was checked."], "members": [{"member": "0%: a vacancy of O, with amorphous HfO₂", "note": "In r²SCAN another route's end, with the products placed otherwise, lies 0.19 eV under this one's, so the barrier from there is that much higher.", "HSE06": 2.84, "HISS": 3.06, "r²SCAN": 2.85}, {"member": "50%: a vacancy of O, with amorphous Hf₀.₅Zr₀.₅O₂", "note": "In HSE06 and r²SCAN the program warned that an end may lie above its minimum, which would make the barrier from it too low. In HSE06 and r²SCAN an atom over 5 Å away moves by over 0.4 Å between the ends, so the energies may include a change in the stack itself. The two paths differ in whether Hf28–O89 and Zr39–O105 change, so some of the functionals' spread may come from that.", "HSE06": 2.58, "HISS": 2.78, "r²SCAN": 2.52}, {"member": "100%: a vacancy of O, with amorphous ZrO₂", "note": "In r²SCAN another route's end, with the products placed otherwise, lies 0.24 eV under this one's, so the barrier from there is that much higher.", "HSE06": 2.66, "HISS": 2.89, "r²SCAN": 2.62}], "agreement": {"margin": 0.05, "all methods": {"on_each_member's_sign": {"agree": 3, "disagree": 0}, "on_each_pair's_order": {"agree": 3, "disagree": 0}}, "HISS against HSE06": {"on_each_member's_sign": {"agree": 3, "disagree": 0}, "on_each_pair's_order": {"agree": 3, "disagree": 0}, "mean_difference": 0.217, "mean_absolute_difference_as_percent_of_the_mean_size": 8.0, "mean_absolute_difference_in_changes_between_members_as_percent_of_their_mean_size": 11.5}, "r²SCAN against HSE06": {"on_each_member's_sign": {"agree": 3, "disagree": 0}, "on_each_pair's_order": {"agree": 3, "disagree": 0}, "mean_difference": -0.03, "mean_absolute_difference_as_percent_of_the_mean_size": 1.4, "mean_absolute_difference_in_changes_between_members_as_percent_of_their_mean_size": 26.9}}}, {"quantity": "the reverse barrier, in eV", "methods_and_checks": ["Plane-wave PAW DFT, with waves that fade out about a cutoff of 510 eV and end at 561, the one k-point (¼, ¼, ¼) and 0.01 eV of Gaussian smearing. A learned potential proposed each route, and r²SCAN and HSE06 each relaxed its ends and its elastic band, unless a member's note says otherwise. The other hybrids are single points on HSE06's path, and the other functionals on r²SCAN's. Each member has its own lowest route, so the partner atoms can differ, as well as what the series changes. A route has a start and an end. Each is this route's own local minimum, with the reactants or the products side by side, and their lowest form can lie well under it. Against 10 measured activation energies of H₂'s reaction with dangling bonds and of the H's loss, with zero-point terms, HSE06 was 0.35 eV off on average (16% of their size). That missed our marks, but beat predicting no change between like cases. The others' mean misses were: HISS 0.36 eV (17%), r²SCAN 0.39 eV (18%). At the Si and Ge of a channel, its barriers counted from H₂ in the gas were on average 0.33 eV too low (21%), and its energies to free an H atom 0.48 eV too high (18%). Some of the measured barriers count from H₂ dissolved in the oxide, which could move that first error by 0.1 eV (6%) either way. Those are all in Si, SiGe, SiC or SiO₂, and no other material's, passivant's or step's energy was checked."], "members": [{"member": "0%: a vacancy of O, with amorphous HfO₂", "note": "In r²SCAN another route's end, with the products placed otherwise, lies 0.19 eV under this one's, so the barrier from there is that much higher.", "HSE06": 0.12, "HISS": 0.2, "r²SCAN": 0.05}, {"member": "50%: a vacancy of O, with amorphous Hf₀.₅Zr₀.₅O₂", "note": "In HSE06 and r²SCAN the program warned that an end may lie above its minimum, which would make the barrier from it too low. In HSE06 and r²SCAN an atom over 5 Å away moves by over 0.4 Å between the ends, so the energies may include a change in the stack itself. The two paths differ in whether Hf28–O89 and Zr39–O105 change, so some of the functionals' spread may come from that.", "HSE06": 0.48, "HISS": 0.57, "r²SCAN": 0.41}, {"member": "100%: a vacancy of O, with amorphous ZrO₂", "note": "In r²SCAN another route's end, with the products placed otherwise, lies 0.24 eV under this one's, so the barrier from there is that much higher.", "HSE06": 0.17, "HISS": 0.26, "r²SCAN": 0.1}], "agreement": {"margin": 0.05, "all methods": {"on_each_member's_sign": {"agree": 2, "disagree": 0, "too_close_to_tell": 1}, "on_each_pair's_order": {"agree": 2, "disagree": 0, "too_close_to_tell": 1}}, "HISS against HSE06": {"on_each_member's_sign": {"agree": 3, "disagree": 0}, "on_each_pair's_order": {"agree": 2, "disagree": 0, "too_close_to_tell": 1}, "mean_difference": 0.0867, "mean_absolute_difference_as_percent_of_the_mean_size": 33.8, "mean_absolute_difference_in_changes_between_members_as_percent_of_their_mean_size": 2.8}, "r²SCAN against HSE06": {"on_each_member's_sign": {"agree": 2, "disagree": 0, "too_close_to_tell": 1}, "on_each_pair's_order": {"agree": 2, "disagree": 0, "too_close_to_tell": 1}, "mean_difference": -0.07, "mean_absolute_difference_as_percent_of_the_mean_size": 27.3, "mean_absolute_difference_in_changes_between_members_as_percent_of_their_mean_size": 0.0}}}, {"quantity": "the reaction energy, in eV", "methods_and_checks": ["Plane-wave PAW DFT, with waves that fade out about a cutoff of 510 eV and end at 561, the one k-point (¼, ¼, ¼) and 0.01 eV of Gaussian smearing. A learned potential proposed each route, and r²SCAN and HSE06 each relaxed its ends and its elastic band, unless a member's note says otherwise. The other hybrids are single points on HSE06's path, and the other functionals on r²SCAN's. Each member has its own lowest route, so the partner atoms can differ, as well as what the series changes. A route has a start and an end. Each is this route's own local minimum, with the reactants or the products side by side, and their lowest form can lie well under it. Against 10 measured activation energies of H₂'s reaction with dangling bonds and of the H's loss, with zero-point terms, HSE06 was 0.35 eV off on average (16% of their size). That missed our marks, but beat predicting no change between like cases. The others' mean misses were: HISS 0.36 eV (17%), r²SCAN 0.39 eV (18%). At the Si and Ge of a channel, its barriers counted from H₂ in the gas were on average 0.33 eV too low (21%), and its energies to free an H atom 0.48 eV too high (18%). Some of the measured barriers count from H₂ dissolved in the oxide, which could move that first error by 0.1 eV (6%) either way. Those are all in Si, SiGe, SiC or SiO₂, and no other material's, passivant's or step's energy was checked."], "members": [{"member": "0%: a vacancy of O, with amorphous HfO₂", "note": "In r²SCAN another route's end, with the products placed otherwise, lies 0.19 eV under this one's, so the barrier from there is that much higher.", "HSE06": 2.73, "HISS": 2.87, "r²SCAN": 2.8}, {"member": "50%: a vacancy of O, with amorphous Hf₀.₅Zr₀.₅O₂", "note": "In HSE06 and r²SCAN the program warned that an end may lie above its minimum, which would make the barrier from it too low. In HSE06 and r²SCAN an atom over 5 Å away moves by over 0.4 Å between the ends, so the energies may include a change in the stack itself. The two paths differ in whether Hf28–O89 and Zr39–O105 change, so some of the functionals' spread may come from that.", "HSE06": 2.1, "HISS": 2.21, "r²SCAN": 2.1}, {"member": "100%: a vacancy of O, with amorphous ZrO₂", "note": "In r²SCAN another route's end, with the products placed otherwise, lies 0.24 eV under this one's, so the barrier from there is that much higher.", "HSE06": 2.48, "HISS": 2.63, "r²SCAN": 2.51}], "agreement": {"margin": 0.05, "all methods": {"on_each_member's_sign": {"agree": 3, "disagree": 0}, "on_each_pair's_order": {"agree": 3, "disagree": 0}}, "HISS against HSE06": {"on_each_member's_sign": {"agree": 3, "disagree": 0}, "on_each_pair's_order": {"agree": 3, "disagree": 0}, "mean_difference": 0.133, "mean_absolute_difference_as_percent_of_the_mean_size": 5.5, "mean_absolute_difference_in_changes_between_members_as_percent_of_their_mean_size": 6.3}, "r²SCAN against HSE06": {"on_each_member's_sign": {"agree": 3, "disagree": 0}, "on_each_pair's_order": {"agree": 3, "disagree": 0}, "mean_difference": 0.0333, "mean_absolute_difference_as_percent_of_the_mean_size": 1.4, "mean_absolute_difference_in_changes_between_members_as_percent_of_their_mean_size": 11.1}}}]}